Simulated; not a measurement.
{"material": "amorphous Al₀.₆Sc₀.₄O₁.₅ on 4H-SiC", "family": "amorphous insulators on GaN and silicon carbide", "design": {"channel": "4H-SiC", "host": "Al", "guest": "Sc", "share": 0.4, "nitrogen": 0}, "what": "one periodic stack of amorphous Al₀.₆Sc₀.₄O₁.₅ and 4H-SiC(0001), with two interfaces", "formula": "Al25Sc17C120H24O75Si120", "method": "Quenched from the melt with the learned potential PET-MAD, and partly relaxed in r²SCAN with the channel's inner planes held. The barriers use this stack's line-up, HSE06 edges for the channel, and dielectric-dependent PBE0 edges for the vibrating glass. The channel is two mirrored halves, whose backs are capped with hydrogen and face each other across a gap.", "check_against_measurements": {"summary": "Barriers for holes were compared with 18 photoemission values from three groups, mostly of simple oxides on GaN. A change of insulator within one group's values was 0.63 eV off, against 1.03 eV for predicting no change, but among the metal oxides alone it was hardly better than predicting no change. Barriers for electrons failed the same check (1.6 eV off, no better than no change), and oxynitrides, the interface's own dipole and the other properties are unchecked.", "properties": {"barrier for holes": {"bar": "missed, with an error in a change of 0.63 eV, where 0.5 was allowed and predicting no change gives 1.03", "least_change_taken_as_resolved": "0.65 eV"}}, "failed": {"barrier for electrons": "an error in a change of 1.63 eV, against a bar of 0.50 and 1.60 for predicting no change"}}, "known_limit": "Against 12 measured cases on GaN and SiC, ten of this method's conduction edges were within about 0.8 eV, as often high as low. MgO's was about 3 eV too low, and that of an oxide of Al and Ti 1.5 eV too high. So a change in the barrier for electrons between insulators was no better than predicting none.", "caveats": ["By our own rule, a cell is partly crystallised if its cations' strongest Bragg peak is over half a perfect crystal's. Glassy ones have 0.15 to 0.4 of it, and some lie between.", "The hybrid's gaps of these glasses can miss those of real films by about 2 eV either way. Silica's is 9.9 eV against a measured 8.9 (Afanas'ev and Stesmans, 2000), and MgO's barriers on GaN are 2.3 eV for holes and 0.1 for electrons, against a measured 1.2 and 2.8 (Supardan and colleagues, 2019)."], "against_photoemission": "This very pair wasn't compared. In the check's Al₂O₃ on 4H-SiC, the insulator's conduction edge over the channel's valence edge is 0.82 eV below one group's measured value, and the barrier for holes is 0.71 eV above one group's measured value. This design may miss by another amount.", "quench_ps": 13.8, "partly_crystallised": false, "strongest_bragg_peak_of_the_cations": 0.24, "barriers_ev": {"electrons": 0.978, "holes": 2.403}, "r2scan_gap_at_one_k_point_ev": 2.804, "largest_force_left_ev_angstrom": 0.072, "structure_from_learned_potential": {"lattice_angstrom": [[9.228, 5.328, 0.0], [-9.228, 5.328, 0.0], [0.0, 0.0, 45.048]], "sites_fractional": [["Si", 0.9969, 0.5009, 0.6082], ["Si", 0.1709, 0.835, 0.6088], ["Si", 0.9985, 0.9993, 0.6085], ["Si", 0.1638, 0.3341, 0.6083], ["Si", 0.3369, 0.6714, 0.6104], ["Si", 0.3323, 0.1688, 0.6081], ["Si", 0.4979, 0.4966, 0.6111], ["Si", 0.6657, 0.8333, 0.609], ["Si", 0.5022, 0.0055, 0.6078], ["Si", 0.6677, 0.3369, 0.6073], ["Si", 0.8318, 0.6666, 0.6091], ["Si", 0.8287, 0.1669, 0.6069], ["C", 0.1681, 0.6666, 0.5954], ["C", 0.3337, 0.0016, 0.5942], ["C", 0.1645, 0.1668, 0.5944], ["C", 0.3336, 0.5023, 0.5963], ["C", 0.5001, 0.836, 0.595], ["C", 0.4998, 0.3344, 0.5946], ["C", 0.6645, 0.6654, 0.5955], ["C", 0.8325, 0.0003, 0.5945], ["C", 0.6663, 0.1697, 0.5934], ["C", 0.8331, 0.5028, 0.5938], ["C", 0.0011, 0.8338, 0.5957], ["C", 0.997, 0.3343, 0.5942], ["Si", 0.1673, 0.6666, 0.5529], ["Si", 0.3333, 0.0001, 0.5524], ["Si", 0.1661, 0.1665, 0.5525], ["Si", 0.3337, 0.5008, 0.5534], ["Si", 0.4996, 0.8333, 0.5528], ["Si", 0.5, 0.3339, 0.5527], ["Si", 0.6658, 0.6659, 0.5532], ["Si", 0.8332, 0.9999, 0.5524], ["Si", 0.6665, 0.1672, 0.5519], ["Si", 0.8332, 0.5006, 0.5522], ["Si", 0.0002, 0.8335, 0.5529], ["Si", 0.9995, 0.3336, 0.5523], ["C", 0.1667, 0.5, 0.5386], ["C", 0.3333, 0.8333, 0.5386], ["C", 0.1667, 1.0, 0.5386], ["C", 0.3333, 0.3333, 0.5386], ["C", 0.5, 0.6667, 0.5386], ["C", 0.5, 0.1667, 0.5386], ["C", 0.6667, 0.5, 0.5386], ["C", 0.8333, 0.8333, 0.5386], ["C", 0.6667, 1.0, 0.5386], ["C", 0.8333, 0.3333, 0.5386], ["C", 0.0, 0.6667, 0.5386], ["C", 0.0, 0.1667, 0.5386], ["Si", 0.1667, 0.5, 0.4965], ["Si", 0.3333, 0.8333, 0.4965], ["Si", 0.1667, 1.0, 0.4965], ["Si", 0.3333, 0.3333, 0.4965], ["Si", 0.5, 0.6667, 0.4965], ["Si", 0.5, 0.1667, 0.4965], ["Si", 0.6667, 0.5, 0.4965], ["Si", 0.8333, 0.8333, 0.4965], ["Si", 0.6667, 1.0, 0.4965], ["Si", 0.8333, 0.3333, 0.4965], ["Si", 0.0, 0.6667, 0.4965], ["Si", 0.0, 0.1667, 0.4965], ["C", 0.1667, 0.6667, 0.4825], ["C", 0.3333, 0.0, 0.4825], ["C", 0.1667, 0.1667, 0.4825], ["C", 0.3333, 0.5, 0.4825], ["C", 0.5, 0.8333, 0.4825], ["C", 0.5, 0.3333, 0.4825], ["C", 0.6667, 0.6667, 0.4825], ["C", 0.8333, 0.0, 0.4825], ["C", 0.6667, 0.1667, 0.4825], ["C", 0.8333, 0.5, 0.4825], ["C", 0.0, 0.8333, 0.4825], ["C", 0.0, 0.3333, 0.4825], ["Si", 0.1667, 0.6667, 0.4406], ["Si", 0.3333, 0.0, 0.4406], ["Si", 0.1667, 0.1667, 0.4406], ["Si", 0.3333, 0.5, 0.4406], ["Si", 0.5, 0.8333, 0.4406], ["Si", 0.5, 0.3333, 0.4406], ["Si", 0.6667, 0.6667, 0.4406], ["Si", 0.8333, 0.0, 0.4406], ["Si", 0.6667, 0.1667, 0.4406], ["Si", 0.8333, 0.5, 0.4406], ["Si", 0.0, 0.8333, 0.4406], ["Si", 0.0, 0.3333, 0.4406], ["C", 1.0, 0.5, 0.4268], ["C", 0.1667, 0.8333, 0.4268], ["C", 0.0, 0.0, 0.4268], ["C", 0.1667, 0.3333, 0.4268], ["C", 0.3333, 0.6667, 0.4268], ["C", 0.3333, 0.1667, 0.4268], ["C", 0.5, 0.5, 0.4268], ["C", 0.6667, 0.8333, 0.4268], ["C", 0.5, 1.0, 0.4268], ["C", 0.6667, 0.3333, 0.4268], ["C", 0.8333, 0.6667, 0.4268], ["C", 0.8333, 0.1667, 0.4268], ["Si", 1.0, 0.5, 0.3848], ["Si", 0.1667, 0.8333, 0.3848], ["Si", 0.0, 0.0, 0.3848], ["Si", 0.1667, 0.3333, 0.3848], ["Si", 0.3333, 0.6667, 0.3848], ["Si", 0.3333, 0.1667, 0.3848], ["Si", 0.5, 0.5, 0.3848], ["Si", 0.6667, 0.8333, 0.3848], ["Si", 0.5, 1.0, 0.3848], ["Si", 0.6667, 0.3333, 0.3848], ["Si", 0.8333, 0.6667, 0.3848], ["Si", 0.8333, 0.1667, 0.3848], ["C", 0.1667, 0.6667, 0.3708], ["C", 0.3333, 0.0, 0.3708], ["C", 0.1667, 0.1667, 0.3708], ["C", 0.3333, 0.5, 0.3708], ["C", 0.5, 0.8333, 0.3708], ["C", 0.5, 0.3333, 0.3708], ["C", 0.6667, 0.6667, 0.3708], ["C", 0.8333, 0.0, 0.3708], ["C", 0.6667, 0.1667, 0.3708], ["C", 0.8333, 0.5, 0.3708], ["C", 0.0, 0.8333, 0.3708], ["C", 0.0, 0.3333, 0.3708], ["H", 0.1667, 0.6667, 0.347], ["H", 0.3333, 0.0, 0.347], ["H", 0.1667, 0.1667, 0.347], ["H", 0.3333, 0.5, 0.347], ["H", 0.5, 0.8333, 0.347], ["H", 0.5, 0.3333, 0.347], ["H", 0.6667, 0.6667, 0.347], ["H", 0.8333, 0.0, 0.347], ["H", 0.6667, 0.1667, 0.347], ["H", 0.8333, 0.5, 0.347], ["H", 0.0, 0.8333, 0.347], ["H", 0.0, 0.3333, 0.347], ["Si", 0.0066, 0.5056, 0.9987], ["Si", 0.1668, 0.8377, 0.0007], ["Si", 0.9979, 0.0055, 0.9997], ["Si", 0.1647, 0.3392, 0.9981], ["Si", 0.3359, 0.6749, 0.0006], ["Si", 0.335, 0.1726, 0.0013], ["Si", 0.501, 0.503, 0.0024], ["Si", 0.6602, 0.8326, 0.9995], ["Si", 0.5031, 0.0086, 0.0011], ["Si", 0.6645, 0.3378, 0.9982], ["Si", 0.8343, 0.6745, 0.9989], ["Si", 0.8312, 0.171, 0.0018], ["C", 0.1683, 0.6718, 0.0143], ["C", 0.333, 0.0037, 0.0141], ["C", 0.1658, 0.172, 0.013], ["C", 0.3331, 0.5051, 0.0133], ["C", 0.5009, 0.8392, 0.0145], ["C", 0.5011, 0.3371, 0.0152], ["C", 0.6685, 0.6717, 0.0141], ["C", 0.8288, 0.0003, 0.0136], ["C", 0.6664, 0.1744, 0.0146], ["C", 0.8356, 0.5057, 0.0111], ["C", 1.0, 0.8379, 0.0135], ["C", 0.0001, 0.3378, 0.0141], ["Si", 0.1668, 0.6673, 0.056], ["Si", 0.3332, 0.0004, 0.0561], ["Si", 0.1663, 0.1679, 0.0554], ["Si", 0.3326, 0.5005, 0.0556], ["Si", 0.5004, 0.8343, 0.0562], ["Si", 0.5005, 0.3337, 0.0564], ["Si", 0.6676, 0.668, 0.0561], ["Si", 0.8322, 0.9995, 0.0557], ["Si", 0.6665, 0.1685, 0.0561], ["Si", 0.8337, 0.5009, 0.0548], ["Si", 0.9998, 0.8338, 0.0557], ["Si", 0.0004, 0.3345, 0.0558], ["C", 0.1667, 0.5, 0.0697], ["C", 0.3333, 0.8333, 0.0697], ["C", 0.1667, 1.0, 0.0697], ["C", 0.3333, 0.3333, 0.0697], ["C", 0.5, 0.6667, 0.0697], ["C", 0.5, 0.1667, 0.0697], ["C", 0.6667, 0.5, 0.0697], ["C", 0.8333, 0.8333, 0.0697], ["C", 0.6667, 1.0, 0.0697], ["C", 0.8333, 0.3333, 0.0697], ["C", 0.0, 0.6667, 0.0697], ["C", 0.0, 0.1667, 0.0697], ["Si", 0.1667, 0.5, 0.1118], ["Si", 0.3333, 0.8333, 0.1118], ["Si", 0.1667, 1.0, 0.1118], ["Si", 0.3333, 0.3333, 0.1118], ["Si", 0.5, 0.6667, 0.1118], ["Si", 0.5, 0.1667, 0.1118], ["Si", 0.6667, 0.5, 0.1118], ["Si", 0.8333, 0.8333, 0.1118], ["Si", 0.6667, 1.0, 0.1118], ["Si", 0.8333, 0.3333, 0.1118], ["Si", 0.0, 0.6667, 0.1118], ["Si", 0.0, 0.1667, 0.1118], ["C", 0.1667, 0.6667, 0.1258], ["C", 0.3333, 0.0, 0.1258], ["C", 0.1667, 0.1667, 0.1258], ["C", 0.3333, 0.5, 0.1258], ["C", 0.5, 0.8333, 0.1258], ["C", 0.5, 0.3333, 0.1258], ["C", 0.6667, 0.6667, 0.1258], ["C", 0.8333, 0.0, 0.1258], ["C", 0.6667, 0.1667, 0.1258], ["C", 0.8333, 0.5, 0.1258], ["C", 0.0, 0.8333, 0.1258], ["C", 0.0, 0.3333, 0.1258], ["Si", 0.1667, 0.6667, 0.1677], ["Si", 0.3333, 0.0, 0.1677], ["Si", 0.1667, 0.1667, 0.1677], ["Si", 0.3333, 0.5, 0.1677], ["Si", 0.5, 0.8333, 0.1677], ["Si", 0.5, 0.3333, 0.1677], ["Si", 0.6667, 0.6667, 0.1677], ["Si", 0.8333, 0.0, 0.1677], ["Si", 0.6667, 0.1667, 0.1677], ["Si", 0.8333, 0.5, 0.1677], ["Si", 0.0, 0.8333, 0.1677], ["Si", 0.0, 0.3333, 0.1677], ["C", 1.0, 0.5, 0.1815], ["C", 0.1667, 0.8333, 0.1815], ["C", 0.0, 0.0, 0.1815], ["C", 0.1667, 0.3333, 0.1815], ["C", 0.3333, 0.6667, 0.1815], ["C", 0.3333, 0.1667, 0.1815], ["C", 0.5, 0.5, 0.1815], ["C", 0.6667, 0.8333, 0.1815], ["C", 0.5, 1.0, 0.1815], ["C", 0.6667, 0.3333, 0.1815], ["C", 0.8333, 0.6667, 0.1815], ["C", 0.8333, 0.1667, 0.1815], ["Si", 1.0, 0.5, 0.2236], ["Si", 0.1667, 0.8333, 0.2236], ["Si", 0.0, 0.0, 0.2236], ["Si", 0.1667, 0.3333, 0.2236], ["Si", 0.3333, 0.6667, 0.2236], ["Si", 0.3333, 0.1667, 0.2236], ["Si", 0.5, 0.5, 0.2236], ["Si", 0.6667, 0.8333, 0.2236], ["Si", 0.5, 1.0, 0.2236], ["Si", 0.6667, 0.3333, 0.2236], ["Si", 0.8333, 0.6667, 0.2236], ["Si", 0.8333, 0.1667, 0.2236], ["C", 0.1667, 0.6667, 0.2376], ["C", 0.3333, 0.0, 0.2376], ["C", 0.1667, 0.1667, 0.2376], ["C", 0.3333, 0.5, 0.2376], ["C", 0.5, 0.8333, 0.2376], ["C", 0.5, 0.3333, 0.2376], ["C", 0.6667, 0.6667, 0.2376], ["C", 0.8333, 0.0, 0.2376], ["C", 0.6667, 0.1667, 0.2376], ["C", 0.8333, 0.5, 0.2376], ["C", 0.0, 0.8333, 0.2376], ["C", 0.0, 0.3333, 0.2376], ["H", 0.1667, 0.6667, 0.2613], ["H", 0.3333, 0.0, 0.2613], ["H", 0.1667, 0.1667, 0.2613], ["H", 0.3333, 0.5, 0.2613], ["H", 0.5, 0.8333, 0.2613], ["H", 0.5, 0.3333, 0.2613], ["H", 0.6667, 0.6667, 0.2613], ["H", 0.8333, 0.0, 0.2613], ["H", 0.6667, 0.1667, 0.2613], ["H", 0.8333, 0.5, 0.2613], ["H", 0.0, 0.8333, 0.2613], ["H", 0.0, 0.3333, 0.2613], ["Al", 0.987, 0.164, 0.6571], ["Sc", 0.6151, 0.778, 0.7296], ["Sc", 0.8257, 0.2967, 0.7728], ["O", 0.5288, 0.138, 0.6931], ["Al", 0.747, 0.9128, 0.8898], ["O", 0.9755, 0.6585, 0.6893], ["Sc", 0.2029, 0.8786, 0.8262], ["Al", 0.7887, 0.1459, 0.9305], ["Al", 0.8253, 0.5019, 0.6691], ["Sc", 0.5127, 0.0207, 0.729], ["O", 0.9852, 0.9989, 0.9639], ["O", 0.8615, 0.9381, 0.7991], ["O", 0.1386, 0.3167, 0.6439], ["O", 0.8443, 0.4792, 0.752], ["O", 0.5514, 0.2615, 0.8165], ["O", 0.1986, 0.0388, 0.7992], ["Sc", 0.9367, 0.8231, 0.6809], ["O", 0.1969, 0.389, 0.9028], ["O", 0.6616, 0.8473, 0.8549], ["O", 0.5112, 0.0111, 0.9649], ["O", 0.9859, 0.8358, 0.8535], ["O", 0.9908, 0.1908, 0.6945], ["O", 0.3292, 0.167, 0.644], ["O", 0.8952, 0.2155, 0.7413], ["Sc", 0.326, 0.2176, 0.826], ["O", 0.3679, 0.3447, 0.7834], ["Al", 0.9551, 0.3291, 0.7082], ["O", 0.1427, 0.9541, 0.6944], ["Sc", 0.3867, 0.3948, 0.8894], ["O", 0.6203, 0.5941, 0.755], ["O", 0.351, 0.8586, 0.9216], ["O", 0.5687, 0.9002, 0.6998], ["O", 0.1022, 0.943, 0.9156], ["Sc", 0.3353, 0.0305, 0.6697], ["Al", 0.4545, 0.531, 0.7743], ["O", 0.164, 0.8339, 0.9637], ["Al", 0.0929, 0.4149, 0.9333], ["O", 0.7867, 0.8093, 0.9153], ["Sc", 0.6533, 0.4424, 0.7355], ["O", 0.8322, 0.5058, 0.8433], ["O", 0.348, 0.6899, 0.6481], ["Al", 0.0459, 0.2638, 0.8788], ["O", 0.6818, 0.6146, 0.8306], ["Al", 0.1752, 0.8699, 0.7251], ["O", 0.1794, 0.2247, 0.8595], ["O", 0.8245, 0.1718, 0.9664], ["O", 0.6863, 0.3416, 0.6439], ["Al", 0.9419, 0.0821, 0.7267], ["O", 0.5177, 0.0303, 0.6441], ["O", 0.0865, 0.1003, 0.7479], ["Al", 0.5007, 0.8692, 0.943], ["Al", 0.6392, 0.425, 0.8363], ["Al", 0.9964, 0.503, 0.8336], ["O", 0.4025, 0.2283, 0.9127], ["Al", 0.1995, 0.7078, 0.9431], ["O", 0.1401, 0.5852, 0.9137], ["Al", 0.9984, 0.6262, 0.7708], ["O", 0.0425, 0.5241, 0.9628], ["O", 0.8157, 0.3327, 0.689], ["O", 0.4751, 0.3835, 0.8526], ["O", 0.3258, 0.0224, 0.7414], ["O", 0.936, 0.2748, 0.9122], ["Al", 0.5571, 0.1174, 0.7987], ["O", 0.4293, 0.3485, 0.7169], ["Al", 0.6544, 0.6566, 0.9414], ["Al", 0.5095, 0.4761, 0.6853], ["O", 0.8276, 0.6976, 0.9612], ["O", 0.4186, 0.596, 0.8696], ["Al", 0.8707, 0.6893, 0.8326], ["O", 0.0236, 0.7831, 0.7477], ["Sc", 0.303, 0.2011, 0.748], ["O", 0.3764, 0.6085, 0.7503], ["O", 0.6601, 0.8316, 0.6449], ["O", 0.5536, 0.8932, 0.7586], ["Sc", 0.3945, 0.769, 0.7853], ["O", 0.1586, 0.3502, 0.9625], ["O", 0.3533, 0.1829, 0.9653], ["O", 0.1589, 0.6724, 0.8425], ["O", 0.9057, 0.0671, 0.8741], ["O", 0.8229, 0.1624, 0.6444], ["O", 0.6058, 0.1934, 0.7613], ["Sc", 0.1019, 0.0149, 0.874], ["O", 0.6248, 0.8024, 0.962], ["Sc", 0.3102, 0.0295, 0.9315], ["O", 0.5122, 0.6394, 0.6946], ["Sc", 0.1466, 0.6557, 0.6721], ["O", 0.2708, 0.7826, 0.7099], ["Al", 0.67, 0.1882, 0.6656], ["O", 0.5699, 0.5075, 0.9162], ["O", 0.6479, 0.3378, 0.9621], ["Al", 0.9467, 0.8644, 0.9383], ["O", 0.8349, 0.897, 0.7167], ["O", 0.9843, 0.0014, 0.6459], ["O", 0.1898, 0.6823, 0.7659], ["O", 0.7329, 0.1442, 0.8085], ["O", 0.2788, 0.0387, 0.8547], ["Al", 0.5045, 0.3486, 0.9433], ["Al", 0.2399, 0.6273, 0.7327], ["O", 0.1889, 0.8378, 0.6453], ["Sc", 0.0139, 0.9264, 0.7771], ["O", 0.6606, 0.9793, 0.9156], ["Al", 0.5491, 0.6639, 0.8411], ["O", 0.3442, 0.7014, 0.9637], ["O", 0.1145, 0.4966, 0.7089], ["O", 0.0406, 0.3963, 0.856], ["O", 0.9862, 0.7305, 0.8018], ["O", 0.6874, 0.506, 0.6935], ["O", 0.4101, 0.9419, 0.8079], ["O", 0.518, 0.5047, 0.9663], ["O", 0.9881, 0.5083, 0.6447], ["Al", 0.5182, 0.774, 0.6701], ["O", 0.4895, 0.4799, 0.6468], ["Sc", 0.2249, 0.58, 0.8748], ["Sc", 0.8004, 0.0195, 0.8278], ["O", 0.4625, 0.6424, 0.8063], ["O", 0.8342, 0.6601, 0.6454], ["O", 0.9768, 0.4664, 0.7961]]}, "structure_after_r2scan": {"lattice_angstrom": [[9.228, 5.328, 0.0], [-9.228, 5.328, 0.0], [0.0, 0.0, 45.048]], "sites_fractional": [["Si", 0.997, 0.4975, 0.6077], ["Si", 0.1712, 0.8316, 0.6088], ["Si", 0.999, 0.9957, 0.6081], ["Si", 0.1638, 0.3306, 0.6082], ["Si", 0.3376, 0.6679, 0.6099], ["Si", 0.3327, 0.1656, 0.6082], ["Si", 0.4986, 0.4933, 0.6105], ["Si", 0.6658, 0.8299, 0.6088], ["Si", 0.5027, 0.0025, 0.6075], ["Si", 0.6684, 0.3335, 0.6072], ["Si", 0.8323, 0.6635, 0.6088], ["Si", 0.8295, 0.1636, 0.6067], ["C", 0.1684, 0.6638, 0.5953], ["C", 0.3338, 0.9988, 0.5942], ["C", 0.1654, 0.1642, 0.5943], ["C", 0.3337, 0.499, 0.5962], ["C", 0.5006, 0.8335, 0.5948], ["C", 0.5003, 0.3311, 0.5945], ["C", 0.6652, 0.6629, 0.5953], ["C", 0.8328, 0.9973, 0.5944], ["C", 0.6671, 0.167, 0.5933], ["C", 0.8331, 0.4998, 0.5936], ["C", 0.0016, 0.8308, 0.5955], ["C", 0.9975, 0.3316, 0.594], ["Si", 0.1674, 0.6661, 0.5529], ["Si", 0.3332, 0.9997, 0.5525], ["Si", 0.1663, 0.166, 0.5525], ["Si", 0.3336, 0.5001, 0.5533], ["Si", 0.4997, 0.833, 0.5527], ["Si", 0.5001, 0.3332, 0.5527], ["Si", 0.666, 0.6654, 0.5531], ["Si", 0.8332, 0.9994, 0.5524], ["Si", 0.6667, 0.1668, 0.5519], ["Si", 0.833, 0.5, 0.5522], ["Si", 0.0004, 0.833, 0.5529], ["Si", 0.9994, 0.3331, 0.5523], ["C", 0.1667, 0.5, 0.5386], ["C", 0.3333, 0.8333, 0.5386], ["C", 0.1667, 1.0, 0.5386], ["C", 0.3333, 0.3333, 0.5386], ["C", 0.5, 0.6667, 0.5386], ["C", 0.5, 0.1667, 0.5386], ["C", 0.6667, 0.5, 0.5386], ["C", 0.8333, 0.8333, 0.5386], ["C", 0.6667, 1.0, 0.5386], ["C", 0.8333, 0.3333, 0.5386], ["C", 0.0, 0.6667, 0.5386], ["C", 0.0, 0.1667, 0.5386], ["Si", 0.1667, 0.5, 0.4965], ["Si", 0.3333, 0.8333, 0.4965], ["Si", 0.1667, 1.0, 0.4965], ["Si", 0.3333, 0.3333, 0.4965], ["Si", 0.5, 0.6667, 0.4965], ["Si", 0.5, 0.1667, 0.4965], ["Si", 0.6667, 0.5, 0.4965], ["Si", 0.8333, 0.8333, 0.4965], ["Si", 0.6667, 1.0, 0.4965], ["Si", 0.8333, 0.3333, 0.4965], ["Si", 0.0, 0.6667, 0.4965], ["Si", 0.0, 0.1667, 0.4965], ["C", 0.1667, 0.6667, 0.4825], ["C", 0.3333, 0.0, 0.4825], ["C", 0.1667, 0.1667, 0.4825], ["C", 0.3333, 0.5, 0.4825], ["C", 0.5, 0.8333, 0.4825], ["C", 0.5, 0.3333, 0.4825], ["C", 0.6667, 0.6667, 0.4825], ["C", 0.8333, 0.0, 0.4825], ["C", 0.6667, 0.1667, 0.4825], ["C", 0.8333, 0.5, 0.4825], ["C", 0.0, 0.8333, 0.4825], ["C", 0.0, 0.3333, 0.4825], ["Si", 0.1667, 0.6667, 0.4406], ["Si", 0.3333, 0.0, 0.4406], ["Si", 0.1667, 0.1667, 0.4406], ["Si", 0.3333, 0.5, 0.4406], ["Si", 0.5, 0.8333, 0.4406], ["Si", 0.5, 0.3333, 0.4406], ["Si", 0.6667, 0.6667, 0.4406], ["Si", 0.8333, 0.0, 0.4406], ["Si", 0.6667, 0.1667, 0.4406], ["Si", 0.8333, 0.5, 0.4406], ["Si", 0.0, 0.8333, 0.4406], ["Si", 0.0, 0.3333, 0.4406], ["C", 1.0, 0.5, 0.4268], ["C", 0.1667, 0.8333, 0.4268], ["C", 0.0, 0.0, 0.4268], ["C", 0.1667, 0.3333, 0.4268], ["C", 0.3333, 0.6667, 0.4268], ["C", 0.3333, 0.1667, 0.4268], ["C", 0.5, 0.5, 0.4268], ["C", 0.6667, 0.8333, 0.4268], ["C", 0.5, 1.0, 0.4268], ["C", 0.6667, 0.3333, 0.4268], ["C", 0.8333, 0.6667, 0.4268], ["C", 0.8333, 0.1667, 0.4268], ["Si", 1.0, 0.5, 0.3848], ["Si", 0.1667, 0.8333, 0.3848], ["Si", 0.0, 0.0, 0.3848], ["Si", 0.1667, 0.3333, 0.3848], ["Si", 0.3333, 0.6667, 0.3848], ["Si", 0.3333, 0.1667, 0.3848], ["Si", 0.5, 0.5, 0.3848], ["Si", 0.6667, 0.8333, 0.3848], ["Si", 0.5, 1.0, 0.3848], ["Si", 0.6667, 0.3333, 0.3848], ["Si", 0.8333, 0.6667, 0.3848], ["Si", 0.8333, 0.1667, 0.3848], ["C", 0.1667, 0.6667, 0.3708], ["C", 0.3333, 0.0, 0.3708], ["C", 0.1667, 0.1667, 0.3708], ["C", 0.3333, 0.5, 0.3708], ["C", 0.5, 0.8333, 0.3708], ["C", 0.5, 0.3333, 0.3708], ["C", 0.6667, 0.6667, 0.3708], ["C", 0.8333, 0.0, 0.3708], ["C", 0.6667, 0.1667, 0.3708], ["C", 0.8333, 0.5, 0.3708], ["C", 0.0, 0.8333, 0.3708], ["C", 0.0, 0.3333, 0.3708], ["H", 0.1667, 0.6667, 0.347], ["H", 0.3333, 0.0, 0.347], ["H", 0.1667, 0.1667, 0.347], ["H", 0.3333, 0.5, 0.347], ["H", 0.5, 0.8333, 0.347], ["H", 0.5, 0.3333, 0.347], ["H", 0.6667, 0.6667, 0.347], ["H", 0.8333, 0.0, 0.347], ["H", 0.6667, 0.1667, 0.347], ["H", 0.8333, 0.5, 0.347], ["H", 0.0, 0.8333, 0.347], ["H", 0.0, 0.3333, 0.347], ["Si", 0.0059, 0.5018, 0.9985], ["Si", 0.166, 0.833, 0.0006], ["Si", 0.9975, 0.0016, 0.9994], ["Si", 0.1645, 0.3349, 0.9983], ["Si", 0.3354, 0.6705, 0.0008], ["Si", 0.3342, 0.1694, 0.0012], ["Si", 0.5002, 0.4992, 0.0023], ["Si", 0.6602, 0.8288, 0.9995], ["Si", 0.5019, 0.0046, 0.0007], ["Si", 0.6644, 0.3343, 0.9983], ["Si", 0.8339, 0.6701, 0.9994], ["Si", 0.8304, 0.1674, 0.0013], ["C", 0.1678, 0.668, 0.0143], ["C", 0.3325, 0.0004, 0.0139], ["C", 0.1651, 0.1683, 0.0131], ["C", 0.3327, 0.5015, 0.0134], ["C", 0.5007, 0.8361, 0.0143], ["C", 0.5004, 0.334, 0.0152], ["C", 0.6677, 0.6681, 0.0141], ["C", 0.829, 0.9977, 0.0132], ["C", 0.6658, 0.1704, 0.0143], ["C", 0.8355, 0.5022, 0.0113], ["C", 0.9999, 0.8348, 0.0135], ["C", 0.9993, 0.334, 0.0138], ["Si", 0.1667, 0.6666, 0.056], ["Si", 0.3331, 0.9998, 0.0559], ["Si", 0.1661, 0.1671, 0.0554], ["Si", 0.3326, 0.4998, 0.0557], ["Si", 0.5005, 0.834, 0.0561], ["Si", 0.5003, 0.3331, 0.0563], ["Si", 0.6674, 0.6674, 0.056], ["Si", 0.8321, 0.9989, 0.0556], ["Si", 0.6663, 0.1677, 0.0559], ["Si", 0.8338, 0.5001, 0.0548], ["Si", 0.9999, 0.8333, 0.0557], ["Si", 0.0001, 0.3338, 0.0556], ["C", 0.1667, 0.5, 0.0697], ["C", 0.3333, 0.8333, 0.0697], ["C", 0.1667, 1.0, 0.0697], ["C", 0.3333, 0.3333, 0.0697], ["C", 0.5, 0.6667, 0.0697], ["C", 0.5, 0.1667, 0.0697], ["C", 0.6667, 0.5, 0.0697], ["C", 0.8333, 0.8333, 0.0697], ["C", 0.6667, 1.0, 0.0697], ["C", 0.8333, 0.3333, 0.0697], ["C", 0.0, 0.6667, 0.0697], ["C", 0.0, 0.1667, 0.0697], ["Si", 0.1667, 0.5, 0.1118], ["Si", 0.3333, 0.8333, 0.1118], ["Si", 0.1667, 1.0, 0.1118], ["Si", 0.3333, 0.3333, 0.1118], ["Si", 0.5, 0.6667, 0.1118], ["Si", 0.5, 0.1667, 0.1118], ["Si", 0.6667, 0.5, 0.1118], ["Si", 0.8333, 0.8333, 0.1118], ["Si", 0.6667, 1.0, 0.1118], ["Si", 0.8333, 0.3333, 0.1118], ["Si", 0.0, 0.6667, 0.1118], ["Si", 0.0, 0.1667, 0.1118], ["C", 0.1667, 0.6667, 0.1258], ["C", 0.3333, 0.0, 0.1258], ["C", 0.1667, 0.1667, 0.1258], ["C", 0.3333, 0.5, 0.1258], ["C", 0.5, 0.8333, 0.1258], ["C", 0.5, 0.3333, 0.1258], ["C", 0.6667, 0.6667, 0.1258], ["C", 0.8333, 0.0, 0.1258], ["C", 0.6667, 0.1667, 0.1258], ["C", 0.8333, 0.5, 0.1258], ["C", 0.0, 0.8333, 0.1258], ["C", 0.0, 0.3333, 0.1258], ["Si", 0.1667, 0.6667, 0.1677], ["Si", 0.3333, 0.0, 0.1677], ["Si", 0.1667, 0.1667, 0.1677], ["Si", 0.3333, 0.5, 0.1677], ["Si", 0.5, 0.8333, 0.1677], ["Si", 0.5, 0.3333, 0.1677], ["Si", 0.6667, 0.6667, 0.1677], ["Si", 0.8333, 0.0, 0.1677], ["Si", 0.6667, 0.1667, 0.1677], ["Si", 0.8333, 0.5, 0.1677], ["Si", 0.0, 0.8333, 0.1677], ["Si", 0.0, 0.3333, 0.1677], ["C", 1.0, 0.5, 0.1815], ["C", 0.1667, 0.8333, 0.1815], ["C", 0.0, 0.0, 0.1815], ["C", 0.1667, 0.3333, 0.1815], ["C", 0.3333, 0.6667, 0.1815], ["C", 0.3333, 0.1667, 0.1815], ["C", 0.5, 0.5, 0.1815], ["C", 0.6667, 0.8333, 0.1815], ["C", 0.5, 1.0, 0.1815], ["C", 0.6667, 0.3333, 0.1815], ["C", 0.8333, 0.6667, 0.1815], ["C", 0.8333, 0.1667, 0.1815], ["Si", 1.0, 0.5, 0.2236], ["Si", 0.1667, 0.8333, 0.2236], ["Si", 0.0, 0.0, 0.2236], ["Si", 0.1667, 0.3333, 0.2236], ["Si", 0.3333, 0.6667, 0.2236], ["Si", 0.3333, 0.1667, 0.2236], ["Si", 0.5, 0.5, 0.2236], ["Si", 0.6667, 0.8333, 0.2236], ["Si", 0.5, 1.0, 0.2236], ["Si", 0.6667, 0.3333, 0.2236], ["Si", 0.8333, 0.6667, 0.2236], ["Si", 0.8333, 0.1667, 0.2236], ["C", 0.1667, 0.6667, 0.2376], ["C", 0.3333, 0.0, 0.2376], ["C", 0.1667, 0.1667, 0.2376], ["C", 0.3333, 0.5, 0.2376], ["C", 0.5, 0.8333, 0.2376], ["C", 0.5, 0.3333, 0.2376], ["C", 0.6667, 0.6667, 0.2376], ["C", 0.8333, 0.0, 0.2376], ["C", 0.6667, 0.1667, 0.2376], ["C", 0.8333, 0.5, 0.2376], ["C", 0.0, 0.8333, 0.2376], ["C", 0.0, 0.3333, 0.2376], ["H", 0.1667, 0.6667, 0.2613], ["H", 0.3333, 0.0, 0.2613], ["H", 0.1667, 0.1667, 0.2613], ["H", 0.3333, 0.5, 0.2613], ["H", 0.5, 0.8333, 0.2613], ["H", 0.5, 0.3333, 0.2613], ["H", 0.6667, 0.6667, 0.2613], ["H", 0.8333, 0.0, 0.2613], ["H", 0.6667, 0.1667, 0.2613], ["H", 0.8333, 0.5, 0.2613], ["H", 0.0, 0.8333, 0.2613], ["H", 0.0, 0.3333, 0.2613], ["Al", 0.9876, 0.1565, 0.657], ["Sc", 0.6171, 0.7612, 0.7291], ["Sc", 0.8252, 0.2763, 0.773], ["O", 0.5336, 0.1272, 0.6935], ["Al", 0.7495, 0.8966, 0.8897], ["O", 0.979, 0.65, 0.689], ["Sc", 0.2063, 0.858, 0.8266], ["Al", 0.7928, 0.1308, 0.9301], ["Al", 0.8289, 0.4948, 0.6684], ["Sc", 0.5137, 0.0026, 0.7289], ["O", 0.986, 0.9922, 0.9636], ["O", 0.8654, 0.9176, 0.7991], ["O", 0.1371, 0.3109, 0.6437], ["O", 0.8445, 0.4595, 0.7518], ["O", 0.5558, 0.238, 0.8168], ["O", 0.2023, 0.0167, 0.7995], ["Sc", 0.9425, 0.8158, 0.6799], ["O", 0.2016, 0.3714, 0.9021], ["O", 0.6668, 0.8262, 0.8548], ["O", 0.5052, 0.0026, 0.9641], ["O", 0.9948, 0.8141, 0.8535], ["O", 0.9918, 0.1773, 0.6944], ["O", 0.3301, 0.1609, 0.6442], ["O", 0.896, 0.1986, 0.7411], ["Sc", 0.3306, 0.1955, 0.8261], ["O", 0.3761, 0.3252, 0.782], ["Al", 0.955, 0.3151, 0.7083], ["O", 0.1467, 0.9424, 0.6946], ["Sc", 0.3924, 0.3781, 0.8891], ["O", 0.6237, 0.5784, 0.7534], ["O", 0.3493, 0.8454, 0.9213], ["O", 0.5708, 0.8861, 0.6996], ["O", 0.1064, 0.9322, 0.9162], ["Sc", 0.3391, 0.0246, 0.6696], ["Al", 0.4592, 0.5115, 0.7734], ["O", 0.1635, 0.8246, 0.9635], ["Al", 0.0969, 0.4001, 0.9327], ["O", 0.7904, 0.7969, 0.9155], ["Sc", 0.658, 0.4288, 0.7338], ["O", 0.8374, 0.483, 0.8428], ["O", 0.3489, 0.6831, 0.6476], ["Al", 0.0514, 0.2439, 0.8785], ["O", 0.6877, 0.593, 0.8307], ["Al", 0.1761, 0.8516, 0.7246], ["O", 0.1834, 0.2042, 0.859], ["O", 0.8216, 0.1661, 0.9657], ["O", 0.6885, 0.3356, 0.6438], ["Al", 0.9454, 0.0674, 0.7265], ["O", 0.5182, 0.027, 0.6438], ["O", 0.0889, 0.0825, 0.7478], ["Al", 0.4982, 0.8584, 0.9432], ["Al", 0.6442, 0.4028, 0.8363], ["Al", 0.0012, 0.4804, 0.833], ["O", 0.411, 0.216, 0.9129], ["Al", 0.1964, 0.6936, 0.9431], ["O", 0.1477, 0.5699, 0.9136], ["Al", 0.0008, 0.6057, 0.7706], ["O", 0.043, 0.5181, 0.9625], ["O", 0.8187, 0.3246, 0.6889], ["O", 0.4808, 0.3623, 0.8525], ["O", 0.3266, 0.0043, 0.7408], ["O", 0.9415, 0.2569, 0.9117], ["Al", 0.5596, 0.093, 0.7991], ["O", 0.432, 0.3321, 0.7155], ["Al", 0.6563, 0.6477, 0.9418], ["Al", 0.5097, 0.4636, 0.6843], ["O", 0.8286, 0.6901, 0.9617], ["O", 0.4204, 0.5746, 0.868], ["Al", 0.8765, 0.6675, 0.833], ["O", 0.0268, 0.7638, 0.7476], ["Sc", 0.306, 0.1836, 0.7466], ["O", 0.3765, 0.5857, 0.75], ["O", 0.6591, 0.8246, 0.6446], ["O", 0.5515, 0.8698, 0.7581], ["Sc", 0.3947, 0.7447, 0.7852], ["O", 0.1612, 0.3424, 0.9625], ["O", 0.3524, 0.179, 0.9652], ["O", 0.1635, 0.6493, 0.8416], ["O", 0.91, 0.0479, 0.8737], ["O", 0.8234, 0.1562, 0.6443], ["O", 0.6067, 0.168, 0.7617], ["Sc", 0.1078, 0.9952, 0.874], ["O", 0.6247, 0.7963, 0.9619], ["Sc", 0.3161, 0.0185, 0.933], ["O", 0.5101, 0.6252, 0.6939], ["Sc", 0.1491, 0.6445, 0.6717], ["O", 0.2726, 0.765, 0.7096], ["Al", 0.6723, 0.1816, 0.6655], ["O", 0.5707, 0.4985, 0.9163], ["O", 0.6487, 0.3331, 0.9623], ["Al", 0.951, 0.8549, 0.939], ["O", 0.8382, 0.883, 0.7159], ["O", 0.9859, 0.9953, 0.6454], ["O", 0.1914, 0.6613, 0.7653], ["O", 0.736, 0.1203, 0.8083], ["O", 0.2851, 0.02, 0.8546], ["Al", 0.5049, 0.3401, 0.9437], ["Al", 0.2426, 0.6084, 0.7321], ["O", 0.1898, 0.8314, 0.6453], ["Sc", 0.0184, 0.9066, 0.7772], ["O", 0.662, 0.9664, 0.9147], ["Al", 0.5554, 0.6437, 0.8405], ["O", 0.3441, 0.6937, 0.9639], ["O", 0.1158, 0.4811, 0.7081], ["O", 0.0454, 0.374, 0.8553], ["O", 0.9883, 0.7089, 0.8016], ["O", 0.6895, 0.4973, 0.6924], ["O", 0.4122, 0.9182, 0.8077], ["O", 0.5176, 0.4987, 0.9662], ["O", 0.9878, 0.5023, 0.6442], ["Al", 0.5182, 0.7614, 0.6698], ["O", 0.4911, 0.4746, 0.6461], ["Sc", 0.2288, 0.56, 0.8745], ["Sc", 0.8063, 0.9998, 0.828], ["O", 0.4714, 0.623, 0.8054], ["O", 0.8372, 0.6551, 0.6452], ["O", 0.9811, 0.446, 0.7954]]}, "definitions": "The barrier for holes is the channel's valence edge less the insulator's, and that for electrons is the insulator's conduction edge less the channel's. By our own rule, the glass's valence edge passes over one filled level for every 20 anions, which in oxides usually puts it 0.2 to 0.7 eV under the highest, and with nitrogen can put it further. Its conduction edge passes over up to as many empty levels that are spread over fewer than ten atoms.", "run_times": ["r²SCAN and HSE06 on the channel's crystal (8 atoms): 8 s on 16 vCPUs (Intel Xeon).", "melt, quench and vibrations of the glass with PET-MAD, 6 runs (120 atoms): 1,468 to 2,858 s each on 4 vCPUs (AMD EPYC, Intel Xeon).", "r²SCAN relaxation of the glass in the DFT code, 6 runs (120 atoms): 139 to 681 s each on 16 vCPUs (AMD EPYC).", "levels of the glass in the DFT code, once with HSE06 and twice with dielectric-dependent PBE0, 6 runs (120 atoms): 236 to 462 s each on 16 vCPUs (AMD EPYC, Intel Xeon).", "melt and quench of the insulator on the channel with PET-MAD, 10 runs (285 atoms): 1,368 to 2,111 s each on 16 vCPUs (AMD EPYC).", "r²SCAN relaxation of the stack in the DFT code, 10 runs (381 atoms): 144 to 505 s each on 16 vCPUs (AMD EPYC, Intel Xeon)."]}